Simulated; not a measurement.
{"series": "RuCl2(CO)3* → RuCl(CO)3* + Cl* on CsCl-type RuSi(110)", "what_changes": "the layer that covers the face", "about": "These values are gathered from the members' own records, and the series may have further members that aren't given here. A pair of members is compared in the methods that have both. The methods disagree on it if two put it in opposite orders, each by more than any stated margin, and it's otherwise too close to tell if one is within that margin. Signs are counted likewise. A percentage is null where the mean size is within the margin. Agreement between methods doesn't show that they're right.", "quantities": [{"quantity": "the top above the free molecule, in eV", "methods_and_checks": ["Plane-wave PAW DFT. rev-vdW-DF2 made the structures and vibrations, from starts that learned potentials proposed, and r²SCAN+rVV10, optB88-vdW and RPBE are single points on those structures. optB88-vdW is close kin to rev-vdW-DF2, so their agreement shows little. RPBE has no dispersion, so it binds large fragments too weakly, to the slab and to each other. A star marks what is adsorbed. Energies are electronic, with no zero-point energy unless they say so. PET-MAD ran with D3 dispersion. A covered cell keeps its whole layer, and no barrier to getting through that is counted. Against 15 barriers of small molecules on Ru, Rh, Ir and NiAl, derived from measurements (three are those of functionals that match molecular beams, one of them RPBE), the mean absolute error was 0.41 eV (46% of the mean size) in rev-vdW-DF2, 0.50 (55%) in r²SCAN+rVV10, 0.35 (39%) in optB88-vdW and 0.16 (18%) in RPBE. On average rev-vdW-DF2 put the 7 from the gas 0.56 eV (77%) too low, the 5 splittings on the surface 0.29 eV (31%) too low and the 3 recombinations 0.28 eV (22%) too high. In rev-vdW-DF2, 29 differences between them of over 0.2 eV (0.87 on average) were 58% off, and 86% had the right sign. So rev-vdW-DF2 missed our pass mark (0.2 eV and 25%, with differences under 50% off and 85% right in sign). RPBE met it. Trends between faces are barely tested. No measured case had a halogen, a precursor or a large ligand, or was on Mo or a silicide. That check is of clean faces. Among spectators only two values were checked, water's binding among O on Ru and CO's barrier to burning among O on Rh (with 0.44 of a layer, against the measured 0.5), and the mean absolute error was 0.18 eV (20% of the mean size) in rev-vdW-DF2, 0.33 (37%) in r²SCAN+rVV10, 0.18 (21%) in optB88-vdW and 0.27 (30%) in RPBE. These are too few for a pass."], "members": [{"member": "none", "rev-vdW-DF2": -2.88, "r²SCAN+rVV10": -3.1, "optB88-vdW": -2.82, "RPBE": -0.99}, {"member": "N(CH3)2*, 3 in the cell, or 3.1 a nm²", "note": "Its own record lists doubts.", "rev-vdW-DF2": -1.91, "r²SCAN+rVV10": -2.15, "optB88-vdW": -2.11, "RPBE": 0.87}, {"member": "I*, 4 in the cell, or 4.1 a nm²", "note": "Its own record lists doubts.", "rev-vdW-DF2": -0.93, "r²SCAN+rVV10": -1.07, "optB88-vdW": -1.13, "RPBE": 0.69}, {"member": "Cl*, 5 in the cell, or 5.1 a nm²", "note": "Its own record lists doubts. ", "rev-vdW-DF2": -1.79, "r²SCAN+rVV10": -1.87, "optB88-vdW": -1.95, "RPBE": 0.64}, {"member": "CH3*, 6 in the cell, or 6.2 a nm²", "note": "Its own record lists doubts. ", "rev-vdW-DF2": -0.75, "r²SCAN+rVV10": -1.22, "optB88-vdW": -0.7, "RPBE": 2.47}, {"member": "H*, 10 in the cell, or 10.3 a nm²", "rev-vdW-DF2": -1.76, "r²SCAN+rVV10": -2.13, "optB88-vdW": -1.56, "RPBE": 0.05}, {"member": "Si*, 14 in the cell, or 14.4 a nm²", "note": "Its own record lists doubts.", "rev-vdW-DF2": -1.68, "r²SCAN+rVV10": -1.58, "optB88-vdW": -1.97, "RPBE": -0.49}, {"member": "Ru*, 16 in the cell, or 16.5 a nm²", "note": "On the lowest proposed path DFT found no saddle, and its start relaxed straight to the products. Its own record lists doubts.", "r²SCAN+rVV10": -6.89, "optB88-vdW": -5.81, "RPBE": -3.66}]}]}